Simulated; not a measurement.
{"formula": "ZrAuAl", "space_group": "Pnma", "property": "orbital make-up of the electronic states", "method": {"name": "r²SCAN, with Löwdin's projections of the states", "program": "our DFT code", "known_error": "In our tests on 61 crystals, our DFT code and VASP agreed within 0.05 eV on a centre and 1 point on a share nine times in ten, but another choice of orbitals often changes a share by 10 to 60% of itself, and typically moves a centre by 0.1 eV, or by 0.3 for an early metal's d and 0.7 for a metal's p."}, "notes": ["Our DFT code projects the states on free atoms' orbitals, made orthogonal by Löwdin's method, and our own script averages over energy, so counts and shares are approximate.", "A shell's centre is the mean energy of the middle 80% of its filled states, over all its element's atoms, and its marks are the means around their 10% and 90% points. Its count includes its share of the bonds, so a formally empty shell has one too.", "Energies are from the Fermi level, and states are counted down to −12 eV, or −17 for Zr 4d and Al 3p. A shell may have gaps between its marks, so its centre is a mean and needn't be a level. Weight in a distant band can pull a mark far out, and the centre too.", "Densities of states are of both spins, and are converged to about 5%, except beside narrow peaks and in dips. Those at the Fermi level are averaged over about 0.1 eV, so beside a steep edge they take in its tail.", "The rest of the states lies in shells that aren't named, such as most elements' outer s, or in no orbital, as between the atoms. Most metals' empty p shells aren't projected on, so their neighbours' counts and shares take in part of that weight.", "These states are calculated without spin–orbit coupling, which would split Au 5d."], "caution": "The crystal's structure or ground state is in some doubt; see the notes after the results.", "values": {"filled_shells": {"Zr 4d": {"electrons_per_atom": 3.1, "centre_eV": -2.09, "lower_mark_eV": -6.3, "upper_mark_eV": -0.3}, "Au 5d": {"electrons_per_atom": 9.5, "centre_eV": -5.74, "lower_mark_eV": -6.6, "upper_mark_eV": -4.5}, "Al 3p": {"electrons_per_atom": 2.6, "centre_eV": -3.11, "lower_mark_eV": -6.8, "upper_mark_eV": -0.7}}, "states_at_the_fermi_level_per_eV_per_atom": 0.44, "mean_states_per_eV_per_atom_in_ranges_from_the_fermi_level": {"−1.5 to 0 eV": 0.65, "−0.3 to 0 eV": 0.47, "0 to 0.3 eV": 0.47, "0 to 1.5 eV": 0.54}, "shares_at_the_fermi_level_percent": {"Zr 4d": 68, "Al 3p": 15, "Au 5d": 8, "the rest": 9}, "states_at_the_fermi_level_per_eV_per_atom_of_its_element": {"Zr 4d": 0.9, "Au 5d": 0.11, "Al 3p": 0.19}}, "structure": {"cell": {"a": 6.74, "b": 4.311, "c": 7.631}, "sites": [["Zr", "4c", 0.0057, 0.25, 0.2035], ["Au", "4c", 0.2894, 0.25, 0.9098], ["Al", "4c", 0.1905, 0.25, 0.5846]], "relaxed_in": "r²SCAN", "starting_structure": "a calculated one from the Alexandria database"}, "ground_state": {"method": "r²SCAN", "program": "our DFT code", "energy_above_hull_meV_per_atom": 0, "magnetic_order": "ferromagnetic"}, "notes_on_the_results": {"notes": ["Within 1.5 eV of the Fermi level the density of states, per eV and atom and averaged over about 0.1 eV, is highest (0.84) at −0.60 eV. Within 1.5 eV of the Fermi level it is lowest (0.44) at the Fermi level.", "The remaining notes are on the crystal's structure and ground state.", "DFT often gives a metal weak moments that the real one lacks, so this one's may not be real."]}, "run_times": {"this_property": ["Our DFT code, r²SCAN single point with density of states (12 atoms, 240 k-points, 1,350-point k-mesh for the density of states, spin-polarised): 72 s on 16 vCPUs (AMD EPYC)."]}}